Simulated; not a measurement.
{"formula": "NbPd9Au2", "space_group": "P4/mmm", "property": "electric field gradients and quadrupole couplings", "method": {"name": "r²SCAN", "program": "our DFT code", "known_error": "These runs use's own PAW data, which differ from the ground state's."}, "notes": ["The gradients are for atoms at rest. Vzz is the tensor's principal value of largest size. A coupling is the size of eQVzz/h, for the isotope's tabulated quadrupole moment Q (Stone, IAEA, INDC(NDS)-0833, 2021). A site's number counts its element's sites in the structure's order.", "Spin–orbit coupling is left out, which can move the gradients at and beside Au. In our tests it moved some heavy elements' by next to nothing, and Bi's in Bi₂Se₃ by over half."], "caution": "Some of these results are doubtful; see the notes after them.", "structure": {"cell": {"a": 3.954, "c": 11.88}, "sites": [["Nb", "1a", 0, 0, 0], ["Pd", "1c", 0.5, 0.5, 0], ["Pd", "2e", 0, 0.5, 0.5], ["Pd", "2h", 0.5, 0.5, 0.3282], ["Pd", "4i", 0, 0.5, 0.1588], ["Au", "2g", 0, 0, 0.3336]], "relaxed_in": "r²SCAN", "starting_structure": "a calculated one from the Alexandria database"}, "values": {"sites": {"Nb": {"Vzz_1e21_V_per_m2": -1.2, "asymmetry": 0.0, "isotope": "93Nb", "quadrupole_coupling_size_MHz": 9.3, "highest_NQR_line_MHz": 1.55}, "Pd1": {"Vzz_1e21_V_per_m2": -9.31, "asymmetry": 0.0, "isotope": "105Pd", "quadrupole_coupling_size_MHz": 149, "highest_NQR_line_MHz": 44.6}, "Pd2": {"Vzz_1e21_V_per_m2": -3.24, "asymmetry": 0.06, "isotope": "105Pd", "quadrupole_coupling_size_MHz": 51.7, "highest_NQR_line_MHz": 15.5}, "Pd3": {"Vzz_1e21_V_per_m2": 2.01, "asymmetry": 0.0, "isotope": "105Pd", "quadrupole_coupling_size_MHz": 32.1, "highest_NQR_line_MHz": 9.64}, "Pd4": {"Vzz_1e21_V_per_m2": -5.76, "asymmetry": 0.08, "isotope": "105Pd", "quadrupole_coupling_size_MHz": 91.9, "highest_NQR_line_MHz": 27.5}, "Au": {"Vzz_1e21_V_per_m2": 2.54, "asymmetry": 0.0, "Vzz_axis": "along c", "isotope": "197Au", "quadrupole_coupling_size_MHz": 33.6, "highest_NQR_line_MHz": 16.8}}}, "ground_state": {"method": "r²SCAN", "program": "our DFT code", "energy_above_hull_meV_per_atom": 27, "magnetic_order": "none"}, "notes_on_the_results": {"notes": ["At Au, a coarser mesh of k-points changes the gradient by 5%.", "By Löwdin's projections in our DFT code, Au's d orbitals hold 9.71 electrons, and dxy + dx²−y² − (dxz + dyz)/2 − dz² is 0.00, with z along the axis of Vzz. These counts move charge from anions to cations, so they compare only between sites with like neighbours, and to about 0.03 electron. A positive imbalance makes Vzz more positive, but uneven p orbitals, which aren't counted, often outweigh it.", "The gradient at Pd1, Pd2, Pd3 and Pd4 is what is left of large parts that cancel. In our repeats of gradients over 0.3 × 10²¹ V/m² that passed our other checks, our DFT code's and VASP's sizes differed by over a quarter at 3 of 36 sites of Pd.", "The gradient at Au is less sure than the known error says. Those of linear gold(I) were 11 to 38% too small, and those of square-planar gold(III) up to 1.9 mm/s off, most of all where the measured one is near zero.", "At Nb, Pd1, Pd2, Pd3 and Pd4, a coarser mesh of k-points may change the gradient by up to a quarter, or by 0.04 × 10²¹ V/m² where it is small."]}, "run_times": {"this_property": ["Our DFT code, r²SCAN single point with electric field gradients (12 atoms, 1,014 k-points): 1.8 min on 4 vCPUs (Intel Xeon).", "Our DFT code, r²SCAN single point with electric field gradients on a coarser k-mesh as a check (12 atoms, 486 k-points): 18 s on 4 vCPUs (Intel Xeon).", "Our DFT code, r²SCAN single point (12 atoms, 486 k-points): 55 s on 4 vCPUs (Intel Xeon).", "Together these used 12 vCPU-minutes."]}}